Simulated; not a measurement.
{"series": "Capture at the levels of C_O–C_O in α-Al₂O₃", "what_changes": "the charge", "about": "These values are gathered from the members' own records, and the series may have further members that aren't given here. A pair of members is compared in the methods that have both. The methods disagree on it if two put it in opposite orders, each by more than any stated margin, and it's otherwise too close to tell if one is within that margin. Signs are counted likewise. A percentage is null where the mean size is within the margin. Agreement between methods doesn't show that they're right.", "quantities": [{"quantity": "the level above the valence band, in eV", "methods_and_checks": ["DFT, in supercells of 120 to 224 sites, with the screened hybrid HSE06, r²SCAN with 1/ε∞ of exact exchange (DD-r²SCAN), the middle-range hybrid HISS and plain r²SCAN. Each has its own band edges and its own curves, along the line between the two charges' minima. A small v is a vacancy. HSE06's levels passed their lab check, missing 55 measured ones, mostly in Si, Ge and GaN, by 0.13 eV on average (10% of the gap), while HISS's and r²SCAN's failed it. HSE06's differences within a host missed by 0.14 eV, nearly their own mean size, its only three in oxides were about 0.4 eV too shallow, and no gate oxide or silicon nitride was checked."], "members": [{"member": "(+3/+2)", "note": "+3 is never the stable charge. Its own record has further notes. In C_O–C_O(+3), C has left its site. In C_O–C_O(+2), C has left its site. It's outside the gap in r²SCAN.", "HSE06": 0.74, "DD-r²SCAN": 1.7, "HISS": 1.29, "r²SCAN": -0.09}, {"member": "(+2/+1)", "note": "Its own record has further notes. In C_O–C_O(+2), C has left its site.", "HSE06": 3.59, "DD-r²SCAN": 4.64, "HISS": 4.25, "r²SCAN": 2.78}, {"member": "(+1/0)", "HSE06": 4.11, "DD-r²SCAN": 5.13, "HISS": 4.75, "r²SCAN": 3.28}, {"member": "(0/-1)", "HSE06": 4.76, "DD-r²SCAN": 5.91, "HISS": 5.42, "r²SCAN": 4.05}, {"member": "(-1/-2)", "HSE06": 5.28, "DD-r²SCAN": 6.44, "HISS": 5.99, "r²SCAN": 4.52}], "agreement": {"margin": 0.03, "all methods": {"on_each_member's_sign": {"agree": 4}, "on_each_pair's_order": {"agree": 10, "disagree": 0}}, "DD-r²SCAN against HSE06": {"on_each_member's_sign": {"agree": 5, "disagree": 0}, "on_each_pair's_order": {"agree": 10, "disagree": 0}, "mean_difference": 1.07, "mean_absolute_difference_as_percent_of_the_mean_size": 28.9, "mean_absolute_difference_in_changes_between_members_as_percent_of_their_mean_size": 5.2}, "HISS against HSE06": {"on_each_member's_sign": {"agree": 5, "disagree": 0}, "on_each_pair's_order": {"agree": 10, "disagree": 0}, "mean_difference": 0.644, "mean_absolute_difference_as_percent_of_the_mean_size": 17.4, "mean_absolute_difference_in_changes_between_members_as_percent_of_their_mean_size": 3.3}, "r²SCAN against HSE06": {"on_each_member's_sign": {"agree": 4}, "on_each_pair's_order": {"agree": 10, "disagree": 0}, "mean_difference": -0.788, "mean_absolute_difference_as_percent_of_the_mean_size": 21.3}}}, {"quantity": "the mean of the two charges' relaxation energies, in eV", "methods_and_checks": ["DFT, in supercells of 120 to 224 sites, with the screened hybrid HSE06, r²SCAN with 1/ε∞ of exact exchange (DD-r²SCAN), the middle-range hybrid HISS and plain r²SCAN. Each has its own band edges and its own curves, along the line between the two charges' minima. A small v is a vacancy. These missed their lab check: 20 in HSE06, mostly in GaN, were too large by 0.17 eV on average (53% of their mean), as an offset and not a factor, though changes within a host were good to 28%."], "members": [{"member": "(+3/+2)", "note": "+3 is never the stable charge. Its own record has further notes. In C_O–C_O(+3), C has left its site. In C_O–C_O(+2), C has left its site. HSE06's and r²SCAN's rest on an extended curve.", "HSE06": 1.93, "DD-r²SCAN": 2.17, "HISS": 2.2}, {"member": "(+2/+1)", "note": "Its own record has further notes. In C_O–C_O(+2), C has left its site.", "HSE06": 1.55, "DD-r²SCAN": 1.64, "HISS": 1.67}, {"member": "(+1/0)", "HSE06": 1.4, "DD-r²SCAN": 1.49, "HISS": 1.5, "r²SCAN": 1.36}, {"member": "(0/-1)", "HSE06": 1.35, "DD-r²SCAN": 1.46, "r²SCAN": 1.35}, {"member": "(-1/-2)", "HSE06": 1.44, "DD-r²SCAN": 1.52, "HISS": 1.52, "r²SCAN": 1.44}]}, {"quantity": "the classical barrier to capturing an electron, in eV, where the level is in the gap and the curves give one under 2.5", "methods_and_checks": ["DFT, in supercells of 120 to 224 sites, with the screened hybrid HSE06, r²SCAN with 1/ε∞ of exact exchange (DD-r²SCAN), the middle-range hybrid HISS and plain r²SCAN. Each has its own band edges and its own curves, along the line between the two charges' minima. A small v is a vacancy. These missed their lab check: half of 16 in HSE06 were 0.12 to 2.3 eV where the measured activation energy is under 0.09, so a high one doesn't show that the real capture is slow."], "members": [{"member": "(+3/+2)", "note": "+3 is never the stable charge. Its own record has further notes. In C_O–C_O(+3), C has left its site. In C_O–C_O(+2), C has left its site. HSE06's is over 2.5."}, {"member": "(+2/+1)", "note": "Its own record has further notes. In C_O–C_O(+2), C has left its site. HSE06's is not found, as too few points count."}, {"member": "(+1/0)"}, {"member": "(0/-1)", "note": "DD-r²SCAN's and HISS's rest on an extended curve."}, {"member": "(-1/-2)"}]}, {"quantity": "the classical barrier to capturing a hole, in eV, where the level is in the gap and the curves give one under 2.5", "methods_and_checks": ["DFT, in supercells of 120 to 224 sites, with the screened hybrid HSE06, r²SCAN with 1/ε∞ of exact exchange (DD-r²SCAN), the middle-range hybrid HISS and plain r²SCAN. Each has its own band edges and its own curves, along the line between the two charges' minima. A small v is a vacancy. These missed their lab check: half of 16 in HSE06 were 0.12 to 2.3 eV where the measured activation energy is under 0.09, so a high one doesn't show that the real capture is slow."], "members": [{"member": "(+3/+2)", "note": "+3 is never the stable charge. Its own record has further notes. In C_O–C_O(+3), C has left its site. In C_O–C_O(+2), C has left its site.", "DD-r²SCAN": 0.08}, {"member": "(+2/+1)", "note": "Its own record has further notes. In C_O–C_O(+2), C has left its site."}, {"member": "(+1/0)", "note": "HSE06's, DD-r²SCAN's, HISS's and r²SCAN's rest on an extended curve."}, {"member": "(0/-1)"}, {"member": "(-1/-2)", "note": "HSE06's is over 2.5."}]}]}